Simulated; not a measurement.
{"formula": "SnC2O4", "space_group": "C2/c", "property": "point defect", "of": {"defect": "C vacancy"}, "method": {"name": "r²SCAN+rVV10 supercell at one k-point, searched from several starting structures in PBEsol, corrected for its size, and set against HSE06's band edges", "program": "VASP 6.6.1, with our DFT code for the band edges and the permittivity, and pydefect 0.10.1 for the correction"}, "notes": ["Charges from +2 to −4 were calculated, in a supercell of 56 atoms whose images lie 9.8 Å apart. There, at one mean-value k-point, away from Γ, VASP relaxed 24 defect structures with PBEsol, and then, with r²SCAN+rVV10, the best at each charge that the defect held. A relaxation stops, often at its first step in the second functional, once it is predicted to gain under 4 meV more in the first or 8 meV in the second, and that gain is counted. One that runs out of steps may have up to 50 meV left. The size correction (after Kumagai and Oba) uses a static permittivity of 5.8 to 14.5 by axis.", "Only the nearest neighbours are listed, so longer bonds may be left out.", "The remaining notes are on the crystal's structure and ground state.", "The gap in r²SCAN+rVV10 is typically 20 to 30% too narrow, by our tests."], "caution": "Some of these results are doubtful; see the notes after them.", "structure": {"cell": {"a": 10.261, "b": 5.421, "c": 8.166, "beta": 124.76}, "sites": [["Sn", "4e", 0, 0.1245, 0.25], ["C", "8f", 0.1975, 0.2979, 0.0327], ["O", "8f", 0.066, 0.1904, 0.9596], ["O", "8f", 0.2482, 0.4735, 0.152]], "relaxed_in": "r²SCAN+rVV10", "starting_structure": "a calculated one from the Materials Project"}, "values": {"stable_charges": null, "transition_levels": null, "formation_energy_with_fermi_level_at_valence_band_top_eV": null, "formation_energy_with_fermi_level_in_mid_gap_eV": null}, "ground_state": {"method": "r²SCAN+rVV10", "program": "our DFT code", "energy_above_hull_meV_per_atom": 170, "magnetic_order": "none"}, "notes_on_the_results": {"notes": ["The band edges are HSE06's, by our DFT code, 3.8 eV apart. Aligned by the mean electrostatic potential, HSE06's valence-band top lies 0.48 eV below r²SCAN+rVV10's, and its conduction-band bottom 0.54 eV above r²SCAN+rVV10's, whose gap is 2.80 eV with the supercell's settings. These values leave out spin–orbit coupling, which hardly changes the ground state's gap. Unless it is said below, a deep level stays put while those edges move, so its depth changes by that edge's shift.", "The defect's levels aren't settled, since at a charge of +2, −2 and −4 the whole cell rearranged. Started from the same rearrangement, the perfect supercell gains nothing that matters in PBEsol, so the rearrangement is the defect's own, and reaches too far for this cell.", "The study goes on without counting those runs of the defect, so none of the numbers below is settled. That leaves no calculated state at a charge of +2 and −2, though one there may be stable. It may lie far lower, so any formation energy below may be far too high, and any charge beyond those that were calculated is a guess. As the Fermi level rises through the gap, the defect's charge goes from +1 to 0, then −1, then −4. (+1/0) lies 0.46 eV above the valence-band top and 3.36 eV below the conduction-band bottom. (0/−1) lies 2.95 eV above the valence-band top and 0.88 eV below the conduction-band bottom. (−1/−4) isn't settled: at a charge of −2, a state that holds its hole may be missing. The charge of −1 may not be stable at all, since the state at a charge of −2 may lie lower.", "At a charge of −1, with one unpaired electron and 77% of the atoms' spin on two C and two O, one O atom nearby moves 1.2 Å, into the empty site, and then has 1 C at 1.35 Å and 1 O at 1.46 Å. At a charge of 0, one O atom nearby moves 1.2 Å, into the empty site, and then has 1 C at 1.35 Å and 1 O at 1.46 Å. At a charge of −4, one O atom nearby moves 1.3 Å away from the site, and then has 1 C at 1.25 Å, while one other O atom moves 0.6 Å, and 4 atoms have between them formed 1 O–O bond of 1.50 Å and 1 C–Sn bond of 2.31 Å. At a charge of +1, with one unpaired electron and 46% of the atoms' spin on one Sn, one O atom nearby moves 1.2 Å, into the empty site, and then has 1 C at 1.35 Å and 1 O at 1.45 Å.", "Formation energy, not settled: 2.72 eV with the Fermi level in mid-gap (2.26 eV at the valence-band top and 1.29 eV at the conduction-band bottom), under the conditions of growth that favour the defect most, with a chemical potential, counted from the element at 0 K, of 0.00 eV for C, in equilibrium with elemental C. These energies put the crystal 170 meV per atom above its competing phases of other formulas, so it is taken as level with them, which narrows the chemical potentials' range or fixes them.", "At a charge of −1 the defect can capture a hole from the valence-band top, which frees 2.95 eV. Its luminescence isn't settled, since its levels aren't, so these numbers are only for information. The atoms then move, by 4.0 amu^½ Å in mass-weighted distance, and give 1.11 eV to phonons, so the emission peaks at 1.84 eV. Of that relaxation, 0.23 eV is the correction for the cell's size, mostly for the ions' polarisation beyond it. The motion and its forces are only those within the cell. By the forces that set off that motion, the phonons' mean energy is 138 meV, and so the Huang–Rhys factor is 8.0. That makes the band 0.92 eV wide at half its height in the cold, and 0.93 eV at 300 K. The two states' parabolas cross 0.76 eV up, which is the classical barrier to capture without light. Any error in HSE06's gap passes into these energies.", "At a charge of +2, −2 and −4 at least one starting structure didn't settle, or rearranged the whole cell, and is left out. At the higher charges, the vacancy's holes can bond the anions around it in many ways. So further starting structures brought those anions together, or moved one towards the empty site. The most promising new structures, if any, were also relaxed in r²SCAN+rVV10, and count where it finds them clearly lower. A still lower one isn't ruled out. Not every starting structure settled in the search for a distortion that traps a hole at a charge of −4, so a lower state at a charge of −3 may have been missed.", "These further numbers aren't settled. States at a charge of +2, −2 and −4 aren't counted, since the whole cell rearranged. If they are counted, then by r²SCAN+rVV10's own states, at +2, +1, 0, −1, −2, −3 and −4, (+2/−2) lies 1.80 eV above the valence-band top, (−2/−4) lies 0.48 eV below the conduction-band bottom and (−2/−3) lies 3.58 eV inside the conduction band. A level so far inside a band says little of the defect, since one of its two states is then far from the lowest at its charge. The formation energy in mid-gap is then 2.02 eV, under the conditions of growth that favour the defect most."], "on_the_method": {"known_error": "This sort of defect wasn't checked systematically, but donors' levels deeper than 0.1 eV were 0.4 eV from measured ones on average, and anion vacancies' 0.6 eV; formation energies were 0.5 eV off for Schottky and Frenkel pairs, nearly all in halides, and a like calculation of neutral oxygen vacancies was 0.8 eV off."}}, "run_times": {"this_property": ["Our DFT code, r²SCAN single point (14 atoms, 60 k-points): 7 s on 4 vCPUs (AMD EPYC).", "Our DFT code, r²SCAN single point (14 atoms, 240 k-points): 8 s on 16 vCPUs (AMD EPYC).", "Our DFT code, r²SCAN single point with band energies (14 atoms, 60 k-points, bands at 107 k-points): 8 s on 16 vCPUs (AMD EPYC).", "Our DFT code, r²SCAN single point with band energies, 3 runs (14 atoms): from 9 s (60 k-points, bands at 15 k-points) to 13 s (108 k-points, bands at 4 k-points) on 4 vCPUs (AMD EPYC), summing to 35 s.", "Our DFT code, HSE06 single point with band energies (14 atoms, 60 k-points, bands at 3 k-points): 73 s on 16 vCPUs (AMD EPYC).", "Our DFT code, r²SCAN DFPT Γ-point phonons, permittivity and Born charges with their ground state (14 atoms, 72 k-points, further k-points of its own for the field's response): 27 s on 16 vCPUs (AMD EPYC).", "pydefect, finite-size charge corrections, 30 runs: 2 to 4 s each on 4 vCPUs (AMD EPYC), summing to 68 s.", "Its runs, timed or not, include those on the perfect crystal, and any on an element, but not those behind its hull of competing phases."]}}